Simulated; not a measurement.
{"formula": "CuAl", "space_group": "Pnma", "property": "orbital make-up of the electronic states", "method": {"name": "r²SCAN, with Löwdin's projections of the states", "program": "our DFT code", "known_error": "In our tests on 61 crystals, our DFT code and VASP agreed within 0.05 eV on a centre and 1 point on a share nine times in ten, but another choice of orbitals often changes a share by 10 to 60% of itself, and typically moves a centre by 0.1 eV, or by 0.3 for an early metal's d and 0.7 for a metal's p."}, "notes": ["Our DFT code projects the states on free atoms' orbitals, made orthogonal by Löwdin's method, and our own script averages over energy, so counts and shares are approximate.", "A shell's centre is the mean energy of the middle 80% of its filled states, over all its element's atoms, and its marks are the means around their 10% and 90% points. Its count includes its share of the bonds, so a formally empty shell has one too.", "Energies are from the Fermi level, and states are counted down to −12 eV, or −17 for Al 3p. A shell may have gaps between its marks, so its centre is a mean and needn't be a level. Weight in a distant band can pull a mark far out, and the centre too.", "Densities of states are of both spins, and are converged to about 5%, except beside narrow peaks and in dips. Those at the Fermi level are averaged over about 0.1 eV, so beside a steep edge they take in its tail.", "The rest of the states lies in shells that aren't named, such as most elements' outer s, or in no orbital, as between the atoms. Most metals' empty p shells aren't projected on, so their neighbours' counts and shares take in part of that weight."], "caution": "The crystal's structure or ground state is in some doubt; see the notes after the results.", "values": {"filled_shells": {"Cu 3d": {"electrons_per_atom": 9.7, "centre_eV": -4.24, "lower_mark_eV": -5.4, "upper_mark_eV": -3.2}, "Al 3p": {"electrons_per_atom": 2.5, "centre_eV": -4.44, "lower_mark_eV": -8.6, "upper_mark_eV": -1.1}}, "states_at_the_fermi_level_per_eV_per_atom": 0.21, "mean_states_per_eV_per_atom_in_ranges_from_the_fermi_level": {"−1.5 to 0 eV": 0.24, "−0.3 to 0 eV": 0.2, "0 to 0.3 eV": 0.21, "0 to 1.5 eV": 0.26}, "shares_at_the_fermi_level_percent": {"Al 3p": 49, "Cu 3d": 14, "the rest": 37}, "states_at_the_fermi_level_per_eV_per_atom_of_its_element": {"Cu 3d": 0.058, "Al 3p": 0.2}}, "structure": {"cell": {"a": 5.146, "b": 4.07, "c": 5.08}, "sites": [["Cu", "4c", 0.0423, 0.25, 0.1472], ["Al", "4c", 0.1464, 0.25, 0.634]], "relaxed_in": "r²SCAN", "starting_structure": "a calculated one from the Alexandria database"}, "ground_state": {"method": "r²SCAN", "program": "our DFT code", "energy_above_hull_meV_per_atom": 31, "magnetic_order": "none"}, "notes_on_the_results": {"notes": ["Within 1.5 eV of the Fermi level the density of states, per eV and atom and averaged over about 0.1 eV, is highest (0.40) at the upper end of that range. Within 1.5 eV of the Fermi level it is lowest (0.19) at −0.30 eV.", "The remaining notes are on the crystal's structure and ground state.", "The crystal lies 31 meV per atom above another structure of this formula, a measured one (COD 9017528) in space group C2/m."]}, "run_times": {"this_property": ["Our DFT code, r²SCAN single point with density of states (8 atoms, 441 k-points, 2,704-point k-mesh for the density of states): 10 s on 16 vCPUs (AMD EPYC)."]}}